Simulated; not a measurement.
{"material": "amorphous Ge₂₇Te₃₆Se₂₇S₁₀", "family": "selector and phase-change alloys", "design": {"base": "Te", "second": "Ge", "second_percent": 27, "third": "S", "third_percent": 10, "fourth": "Se", "fourth_percent": 27}, "nominal_atomic_percent": {"Ge": 27.0, "S": 10.0, "Se": 27.0, "Te": 36.0}, "method": "One cell of this glass, which learned potentials quenched from the melt and DFT then relaxed. One cell's values scatter about the glass's. The melts were cooled under a load, which was chosen to bring six trial glasses near their measured densities. So fast a quench leaves more disorder than a real glass has, and the composition may really crystallise or unmix. VASP then calculated the cells in r²SCAN+rVV10 at one k-point, without spin. A learned potential proposes how the ions follow a strain or a field, and directions in which it slides are pinned. That can leave one cell's modulus a fifth too high. The moduli are Voigt's averages, an upper bound. Neighbours are counted within 0.4 Å of the sum of their covalent radii but not across four-membered rings, and their means are over the atoms. The mean bond length averages each kind of bond's median. The formation energy is from the elements' crystals and molecules, with no correction. The electrons' responses are plain r²SCAN's. The spectrum is of independent electrons on a finer mesh, with the empty bands raised by HSE06's shift. Tauc's line is fitted where α is 100,000 to 400,000 per cm. The index is at 1550 nm, from that spectrum alone. The index leaves out the defects' absorption, below the Tauc gap or under 0.25 eV in r²SCAN. A nearly gapless cell's index can be a fifth from the others'.", "check_against_measurements": {"summary": "Against measurements on chalcogenide films and glasses, this method's mean error, and its root-mean-square error in a change, were: density 3% low and 4% (32 cases, and 1 with no value); Young's modulus 14% low and 20% (32 cases); index 7% high and 11% (18 cases); dielectric constant κ 4% high and 24% (8 cases, and 2 with no value); Tauc gap 22% low and 29% (27 cases). Over amorphous materials of all sorts, they were 1% high and 2% for 50 bond lengths, and 1% high and 13% for 53 coordination numbers. Between like materials the Tauc gap did no better than predicting no change. There were too few cases to judge dielectric constant κ. No formation energy or thermal conductivity was compared.", "properties": {"density": {"bar": "met", "least_change_taken_as_resolved": "10%"}, "Young's modulus": {"bar": "missed, with an error in a change of 20%, against a bar of 13% and 44% for predicting no change", "least_change_taken_as_resolved": "22%"}, "refractive index": {"bar": "missed, with an error in a change of 11%, against a bar of 3.5% and 22% for predicting no change", "least_change_taken_as_resolved": "13%"}, "mean bond length": {"bar": "missed, with an error in a change of 2.7% among films, against a bar of 2% and 22% for predicting no change", "least_change_taken_as_resolved": "4%"}, "mean coordination number": {"bar": "missed, with an error in a change of 13% (15% among films), against a bar of 10% and 69% for predicting no change", "least_change_taken_as_resolved": "17%"}}, "failed": {"Tauc gap, between like materials": "an error in a change of 29%, against a bar of 9% and 24% for predicting no change"}}, "atoms_in_the_cell": {"Ge": 27, "S": 10, "Se": 27, "Te": 36}, "density_g_per_cm3": 4.611, "youngs_modulus_gpa": 17.418, "mean_coordination": 2.54, "mean_bond_length_angstrom": 2.492, "formation_energy_ev_per_atom": -0.092, "bulk_modulus_gpa": 13.689, "shear_modulus_gpa": 6.762, "failures": [], "structure_from_the_learned_potential": {"cubic_cell_side_angstrom": 14.779, "positions_angstrom": {"Ge": [[12.269, 9.087, 7.569], [9.816, 9.021, 9.547], [6.498, 4.407, 6.646], [2.174, 7.969, 4.467], [0.283, 4.685, 4.029], [5.663, 7.484, 5.351], [8.734, 3.598, 13.125], [7.558, 3.408, 2.104], [3.396, 8.375, 10.489], [8.155, 8.716, 2.996], [9.033, 12.107, 10.862], [10.201, 1.518, 0.731], [14.73, 2.037, 1.887], [1.205, 1.149, 9.474], [4.796, 6.995, 1.966], [3.386, 2.821, 8.191], [6.183, 13.959, 12.051], [12.832, 2.112, 3.497], [1.928, 14.346, 3.333], [9.378, 4.375, 9.002], [6.55, 9.711, 10.055], [4.186, 11.175, 12.475], [14.03, 5.525, 0.28], [4.643, 13.083, 3.894], [0.359, 13.667, 6.686], [3.064, 5.313, 10.736], [1.099, 9.744, 7.388]], "S": [[5.376, 5.894, 3.807], [8.103, 12.985, 12.707], [10.357, 2.064, 13.309], [5.578, 6.367, 7.274], [1.665, 4.307, 12.149], [9.856, 10.111, 11.514], [3.27, 0.661, 8.804], [4.527, 4.037, 9.66], [7.834, 8.028, 9.335], [4.629, 9.438, 8.946]], "Se": [[6.711, 1.081, 10.739], [4.085, 0.441, 2.957], [4.509, 12.822, 10.824], [5.123, 3.221, 1.503], [9.67, 6.882, 2.773], [1.846, 6.922, 9.453], [6.249, 8.799, 1.51], [14.179, 14.695, 8.613], [13.853, 6.18, 2.603], [7.466, 11.723, 9.115], [1.755, 3.269, 2.819], [7.641, 8.769, 5.314], [7.432, 3.145, 8.429], [2.492, 7.64, 2.152], [4.618, 6.801, 11.775], [13.463, 3.477, 5.334], [2.245, 9.968, 11.807], [9.802, 5.821, 7.115], [1.078, 3.329, 8.45], [0.583, 14.583, 1.409], [13.792, 10.815, 8.19], [3.985, 9.174, 5.387], [8.504, 4.875, 0.303], [2.499, 12.048, 3.504], [1.057, 0.653, 5.264], [10.194, 10.234, 7.553], [7.995, 1.106, 1.383]], "Te": [[5.105, 13.465, 6.407], [9.058, 5.539, 11.349], [10.987, 1.551, 7.027], [4.661, 5.213, 0.057], [2.295, 12.114, 7.514], [6.312, 2.666, 12.681], [13.994, 3.011, 14.405], [11.692, 14.629, 4.156], [11.18, 8.298, 1.185], [14.027, 12.233, 12.776], [2.908, 2.252, 12.893], [6.304, 9.669, 12.621], [12.882, 12.557, 5.924], [9.251, 14.321, 7.727], [4.568, 2.83, 5.877], [11.6, 14.117, 0.909], [12.808, 8.111, 5.202], [0.185, 9.758, 4.691], [7.152, 0.305, 5.38], [11.809, 6.367, 13.997], [8.597, 4.597, 5.124], [1.127, 6.898, 13.803], [1.675, 5.859, 5.86], [8.484, 12.754, 4.441], [11.006, 13.367, 9.786], [11.014, 3.471, 2.271], [3.703, 12.287, 14.768], [12.857, 9.725, 13.257], [0.896, 0.651, 11.996], [11.829, 7.4, 9.53], [6.639, 12.201, 2.464], [11.285, 2.71, 9.505], [5.021, 14.728, 14.255], [9.601, 10.715, 2.245], [0.138, 9.171, 0.223], [11.966, 13.998, 12.815]]}}, "structure_relaxed_by_dft": {"cubic_cell_side_angstrom": 14.803, "positions_angstrom": {"Ge": [[12.386, 9.055, 7.763], [9.812, 9.017, 9.637], [6.52, 4.446, 6.633], [2.211, 7.991, 4.451], [0.33, 4.676, 3.989], [5.715, 7.508, 5.304], [8.693, 3.587, 13.223], [7.498, 3.295, 2.205], [3.33, 8.39, 10.403], [8.203, 8.726, 2.952], [8.983, 12.123, 10.857], [10.177, 1.484, 0.732], [14.727, 2.002, 1.864], [1.241, 1.143, 9.496], [4.82, 7.011, 1.927], [3.451, 2.834, 8.235], [6.12, 13.989, 12.033], [12.865, 2.068, 3.51], [1.944, 14.387, 3.33], [9.341, 4.385, 9.051], [6.512, 9.701, 10.035], [4.06, 11.224, 12.352], [14.121, 5.584, 0.304], [4.649, 13.071, 3.964], [0.376, 13.706, 6.699], [2.992, 5.309, 10.751], [1.196, 9.764, 7.473]], "S": [[5.453, 5.908, 3.752], [8.032, 12.984, 12.706], [10.313, 2.049, 13.335], [5.608, 6.418, 7.25], [1.607, 4.323, 12.204], [9.813, 10.148, 11.586], [3.322, 0.671, 8.841], [4.55, 4.095, 9.715], [7.83, 8.021, 9.357], [4.617, 9.429, 8.873]], "Se": [[6.642, 1.132, 10.788], [4.135, 0.41, 3.007], [4.466, 12.877, 10.732], [5.083, 3.212, 1.413], [9.843, 6.995, 2.826], [1.803, 6.889, 9.392], [6.365, 8.73, 1.39], [14.217, 14.744, 8.611], [13.902, 6.197, 2.617], [7.465, 11.682, 9.075], [1.757, 3.279, 2.716], [7.693, 8.809, 5.27], [7.404, 3.158, 8.43], [2.502, 7.633, 2.134], [4.517, 6.871, 11.783], [13.5, 3.519, 5.295], [2.125, 10.047, 11.595], [9.765, 5.852, 7.168], [1.137, 3.338, 8.494], [0.668, 14.604, 1.353], [13.916, 10.762, 8.365], [4.056, 9.21, 5.307], [8.531, 4.784, 0.453], [2.48, 12.077, 3.55], [1.025, 0.68, 5.247], [10.303, 10.189, 7.637], [7.995, 0.994, 1.4]], "Te": [[5.186, 13.558, 6.449], [8.948, 5.528, 11.431], [11.02, 1.508, 7.098], [4.755, 5.256, 14.791], [2.334, 12.195, 7.543], [6.28, 2.613, 12.831], [13.964, 3.079, 14.442], [11.79, 14.55, 4.148], [11.341, 8.447, 1.277], [14.125, 12.26, 12.9], [2.862, 2.263, 12.972], [6.171, 9.717, 12.592], [12.94, 12.577, 5.938], [9.174, 14.359, 7.73], [4.59, 2.851, 5.88], [11.715, 14.198, 0.841], [12.932, 8.068, 5.398], [0.212, 9.771, 4.785], [7.185, 0.405, 5.325], [11.875, 6.497, 14.099], [8.643, 4.587, 5.142], [1.14, 6.925, 13.77], [1.746, 5.85, 5.81], [8.481, 12.816, 4.51], [10.939, 13.375, 9.753], [10.982, 3.414, 2.32], [3.59, 12.259, 14.668], [12.926, 9.724, 13.33], [0.869, 0.656, 12.003], [11.798, 7.352, 9.688], [6.67, 12.214, 2.526], [11.262, 2.739, 9.536], [4.946, 14.724, 14.249], [9.537, 10.78, 2.099], [0.248, 9.242, 0.214], [12.009, 13.953, 12.773]]}}, "run_times": ["melt and quench on a learned NEP in LAMMPS, and an anneal on PET-MAD-S 1.6, 6 runs (100 atoms): 680 to 829 s each on 4 vCPUs (AMD EPYC, Intel Xeon).", "r²SCAN+rVV10 relaxation in VASP, 6 runs (100 atoms): 759 to 2,268 s each on 16 vCPUs (AMD EPYC, Intel Xeon).", "r²SCAN response to a field in VASP, 4 runs (100 atoms): 1,454 to 3,827 s each on 16 vCPUs (AMD EPYC, Intel Xeon).", "r²SCAN+rVV10 force constants in VASP, 4 runs (100 atoms): 530 to 890 s each on 16 vCPUs (AMD EPYC, Intel Xeon).", "r²SCAN+rVV10 elastic constants in VASP, 6 runs (100 atoms): 949 to 1,512 s each on 16 vCPUs (AMD EPYC, Intel Xeon).", "HSE06 levels in VASP, 4 runs (100 atoms): 220 to 314 s each on 16 vCPUs (AMD EPYC, Intel Xeon).", "r²SCAN optical spectrum in VASP, 4 runs (100 atoms): 610 to 875 s each on 16 vCPUs (AMD EPYC, Intel Xeon)."]}